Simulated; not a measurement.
{"formula": "YCo2GeC", "space_group": "Cmcm", "property": "Bader charges", "method": {"name": "r²SCAN, with Bader's analysis of the density", "program": "our DFT code", "known_error": "In our tests on over 100 crystals, our DFT code's and VASP's mean charges of an element differed by 0.01 e in the median, and by about 0.3 e at most, in perchlorates, where our DFT code's match a calculation with all the electrons."}, "notes": ["A Bader charge is not an oxidation state: in a salt it's usually smaller, and in an alloy it also counts how the atoms share the space.", "Our own script averages the atoms' charges, and gives any maximum of the density on a bond between two like atoms of a non-metal or metalloid to those atoms.", "Electrons between the atoms, as in an electride, count as an atom's unless the density has a maximum there."], "caution": "The crystal's structure or ground state is in some doubt; see the notes after the results.", "values": {"mean_charges_e": {"Y": 1.82, "Co": -0.05, "Ge": -0.43, "C": -1.29}, "mean_basin_volumes_Å3": {"Y": 13.6, "Co": 12.5, "Ge": 16.5, "C": 12.5}}, "structure": {"cell": {"a": 3.754, "b": 10.574, "c": 6.797}, "sites": [["Y", "4c", 0, 0.4492, 0.25], ["Co", "8f", 0, 0.1603, 0.0564], ["Ge", "4c", 0, 0.729, 0.25], ["C", "4a", 0, 0, 0]], "relaxed_in": "r²SCAN", "starting_structure": "a calculated one from the Alexandria database"}, "ground_state": {"method": "r²SCAN", "program": "our DFT code", "energy_above_hull_meV_per_atom": 0, "magnetic_order": "antiferromagnetic"}, "notes_on_the_results": {"notes": ["The remaining notes are on the crystal's structure and ground state.", "DFT often gives a metal weak moments that the real one lacks, so this one's may not be real."]}, "run_times": {"this_property": ["Our DFT code, r²SCAN single point with Bader charges (20 atoms, 400 k-points, spin-polarised): 62 s on 16 vCPUs (AMD EPYC)."]}}